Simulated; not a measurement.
{"series": "Exchange of Cl in RhCl3 with a co-reactant, in the gas", "what_changes": "the co-reactant", "about": "These values are gathered from the members' own records, and the series may have further members that aren't given here. A pair of members is compared in the methods that have both. The methods disagree on it if two put it in opposite orders, each by more than any stated margin, and it's otherwise too close to tell if one is within that margin. Signs are counted likewise. A percentage is null where the mean size is within the margin. Agreement between methods doesn't show that they're right.", "quantities": [{"quantity": "the reaction's enthalpy at 298 K, in kJ/mol", "methods_and_checks": ["Single points, in Gaussian bases, on PBE0-D3(BJ) structures, with shared vibrational and spin–orbit terms. CCSD(T) is in a triple-zeta basis, with MP2's correction to quadruple zeta. A member may never have been made. The check that follows covers only the members that are marked as within it. On 30 measured exchange enthalpies (nearly all the mean, per ligand, of replacing all of a centre's halides, methyls or hydrides with HF or water), ωB97M-V is off by a mean of 5 kJ/mol (11%), and passes the marks that were set beforehand."], "members": [{"member": "H2, which leaves H on the centre and gives H–Cl", "note": "The methods disagree on the spin of RhCl3: the triplet is lower in PBE0-D3(BJ) and r²SCAN-D4. Every value is for the singlet. In ωB97M-V the singlet of RhHCl2 is only 7 kJ/mol higher, which is too little to be sure of its spin. CCSD(T) is unsure for RhHCl2, whose T1 diagnostic is 0.041. The DFT code warned of RhHCl2 in CCSD(T) (reference not lowest), so that method's value is less sure.", "ωB97M-V": -30.7, "PBE0-D3(BJ)": -32.7, "r²SCAN-D4": -22.3, "ωB97M(2)": -15.4, "CCSD(T)": -32.1}, {"member": "SiH4, which leaves H on the centre and gives SiH3–Cl", "note": "The methods disagree on the spin of RhCl3: the triplet is lower in PBE0-D3(BJ) and r²SCAN-D4. Every value is for the singlet. In ωB97M-V the singlet of RhHCl2 is only 7 kJ/mol higher, which is too little to be sure of its spin. CCSD(T) is unsure for RhHCl2, whose T1 diagnostic is 0.041. The DFT code warned of RhHCl2 in CCSD(T) (reference not lowest), so that method's value is less sure.", "ωB97M-V": -104.5, "PBE0-D3(BJ)": -104.4, "r²SCAN-D4": -99.7, "ωB97M(2)": -87.4, "CCSD(T)": -104.8}, {"member": "NH3, which leaves NH2 on the centre and gives H–Cl", "note": "The methods disagree on the spin of RhCl3: the triplet is lower in PBE0-D3(BJ) and r²SCAN-D4. Every value is for the singlet. In ωB97M-V the triplet of RhCl2(NH2) is only 1 kJ/mol higher, which is too little to be sure of its spin.", "ωB97M-V": 8.9, "PBE0-D3(BJ)": 1.6, "r²SCAN-D4": 2.0, "ωB97M(2)": -0.8, "CCSD(T)": -10.5}], "agreement": {"margin": 4.0, "all methods": {"on_each_member's_sign": {"agree": 2, "disagree": 1}, "on_each_pair's_order": {"agree": 3, "disagree": 0}}, "PBE0-D3(BJ) against ωB97M-V": {"on_each_member's_sign": {"agree": 2, "disagree": 0, "too_close_to_tell": 1}, "on_each_pair's_order": {"agree": 3, "disagree": 0}, "mean_difference": -3.07, "mean_absolute_difference_as_percent_of_the_mean_size": 6.5, "mean_absolute_difference_in_changes_between_members_as_percent_of_their_mean_size": 6.5}, "r²SCAN-D4 against ωB97M-V": {"on_each_member's_sign": {"agree": 2, "disagree": 0, "too_close_to_tell": 1}, "on_each_pair's_order": {"agree": 3, "disagree": 0}, "mean_difference": 2.1, "mean_absolute_difference_as_percent_of_the_mean_size": 13.9, "mean_absolute_difference_in_changes_between_members_as_percent_of_their_mean_size": 13.5}, "ωB97M(2) against ωB97M-V": {"on_each_member's_sign": {"agree": 2, "disagree": 0, "too_close_to_tell": 1}, "on_each_pair's_order": {"agree": 3, "disagree": 0}, "mean_difference": 7.57, "mean_absolute_difference_as_percent_of_the_mean_size": 29.2, "mean_absolute_difference_in_changes_between_members_as_percent_of_their_mean_size": 23.6}, "CCSD(T) against ωB97M-V": {"on_each_member's_sign": {"agree": 2, "disagree": 1}, "on_each_pair's_order": {"agree": 3, "disagree": 0}, "mean_difference": -7.03, "mean_absolute_difference_as_percent_of_the_mean_size": 14.6, "mean_absolute_difference_in_changes_between_members_as_percent_of_their_mean_size": 16.8}}}]}